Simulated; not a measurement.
{"formula": "BaAgZnF6", "space_group": "C2", "property": "orbital make-up of the electronic states", "method": {"name": "r²SCAN, with Löwdin's projections of the states", "program": "our DFT code", "known_error": "In our tests on 61 crystals, our DFT code and VASP agreed within 0.05 eV on a centre and 1 point on a share nine times in ten, but another choice of orbitals often changes a share by 10 to 60% of itself, and typically moves a centre by 0.1 eV, or by 0.3 for an early metal's d and 0.7 for a metal's p."}, "notes": ["Our DFT code projects the states on free atoms' orbitals, made orthogonal by Löwdin's method, and our own script averages over energy, so counts and shares are approximate.", "A shell's centre is the mean energy of the middle 80% of its filled states, over all its element's atoms, and its marks are the means around their 10% and 90% points. Its count includes its share of the bonds, so a formally empty shell has one too.", "What a shell has below the lowest energy that is counted, as in the 2s bands of N, O and F, is left out, so its count can be short.", "In our tests against measurement (in arXiv:1505.05245 and arXiv:2007.11150), r²SCAN put the d states of Zn and Cd 1.6 to 3.2 eV too high.", "Energies are from the valence-band top, and states are counted down to −12 eV, or −17 for Ba 5p and Zn 3d. A shell may have gaps between its marks, so its centre is a mean and needn't be a level. Weight in a distant band can pull a mark far out, and the centre too.", "The shares of the highest filled and the lowest empty state are means over any states that are degenerate with them. Those within 0.3 eV can differ, since a flatter band nearby can outweigh that state.", "The rest of the states lies in shells that aren't named, such as most elements' outer s, or in no orbital, as between the atoms. Most metals' empty p shells aren't projected on, so their neighbours' counts and shares take in part of that weight.", "The empty d shell of Ba is projected on for the shares, and not for the counts.", "The d shell of Ba is wide enough to take in part of the neighbours' states, so its weight in the filled states can be too high.", "These states are calculated without spin–orbit coupling, which would split Ba 5p.", "The remaining notes are on the crystal's structure and ground state.", "r²SCAN can choose the wrong magnetic order, or give one to a crystal that really has none."], "caution": "The crystal's structure or ground state is in some doubt; see the notes after the results.", "values": {"filled_shells": {"Ag 4d": {"electrons_per_atom": 9.3, "centre_eV": -2.33, "lower_mark_eV": -4.8, "upper_mark_eV": -0.4}, "Ba 5p": {"electrons_per_atom": 5.9, "centre_eV": -9.98, "lower_mark_eV": -10.0, "upper_mark_eV": -8.8}, "Zn 3d": {"electrons_per_atom": 10.0, "centre_eV": -3.33, "lower_mark_eV": -4.7, "upper_mark_eV": -1.1}, "F 2p": {"electrons_per_atom": 5.8, "centre_eV": -2.92, "lower_mark_eV": -4.8, "upper_mark_eV": -1.1}}, "shares_within_0.3_eV_of_the_valence_band_top_percent": {"Ag 4d": 48, "F 2p": 47, "Zn 3d": 2, "Ba 5d": 1, "the rest": 2}, "shares_within_0.3_eV_of_the_conduction_band_bottom_percent": {"Ag 4d": 59, "F 2p": 38, "Ba 5d": 1, "the rest": 2}, "shares_of_the_highest_filled_state_percent": {"Ag 4d": 52, "F 2p": 44, "Zn 3d": 1, "the rest": 2}, "shares_of_the_lowest_empty_state_percent": {"Ag 4d": 60, "F 2p": 36, "Ba 5d": 1, "Zn 3d": 1, "the rest": 3}, "other_spins_edge_below_the_valence_band_top_eV": 0.2, "other_spins_edge_above_the_conduction_band_bottom_eV": 3.43, "top_and_bottom_have_opposite_spins": false}, "structure": {"cell": {"a": 5.8, "b": 9.417, "c": 5.54, "beta": 92.41}, "sites": [["Ag", "2a", 0, 0, 0], ["Ba", "2b", 0, 0.3284, 0.5], ["Zn", "2a", 0, 0.6594, 0], ["F", "4c", 0.134, 0.827, 0.203], ["F", "4c", 0.1505, 0.5286, 0.2335], ["F", "4c", 0.197, 0.1571, 0.1901]], "relaxed_in": "r²SCAN", "starting_structure": "a calculated one from the Alexandria database"}, "ground_state": {"method": "r²SCAN", "program": "our DFT code", "energy_above_hull_meV_per_atom": 60, "magnetic_order": "ferromagnetic", "kind_of_order_is_decided_in_this_method": false}, "notes_on_the_results": {"notes": ["The highest energy at which Ba 5p holds most of the states is −9.88 eV, and the next band begins 4.25 eV above that.", "The remaining notes are on the crystal's structure and ground state.", "The magnetic order is undecided, since the lowest states are too close to rank with confidence.", "The gap depends on the order: in r²SCAN and on the same k-points, another state, with opposed spins and no net moment, has a gap that is 0.05 eV wider.", "Without a U, the gap in r²SCAN of a compound with moments on an open d shell can be several times too narrow."]}, "run_times": {"this_property": ["Our DFT code, r²SCAN single point with density of states, 2 runs (9 atoms, 5×5×5 k-mesh, 1,210-point k-mesh for the density of states, spin-polarised): 49 to 62 s each on 16 vCPUs (AMD EPYC).", "Of these, the runs added for the analysis of the shells (methods run: r²SCAN) used 17 vCPU-minutes.", "Of these, the runs added for the analysis of the band edges (methods run: r²SCAN) used 13 vCPU-minutes.", "A calculation may also rest on runs that weren't added for it."]}}